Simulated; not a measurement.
{"formula": "Ba2CaZn3F12", "space_group": "R-3m", "property": "spin–orbit splittings at the band edges", "method": {"name": "r²SCAN with spin–orbit coupling", "program": "dft", "known_error": "In our tests on 11 semiconductors with no atom heavier than tellurium, r²SCAN's split-off energies were typically 5% under the measured ones (in Carrier and Wei, arXiv:cond-mat/0403409), while its gaps are usually too narrow, and its spin splittings have had only one test against measurement (Sakano et al., arXiv:1205.3005)."}, "notes": ["The bands, and so the gap, were made self-consistent with spin–orbit coupling, with no atom moved.", "The crystal has an inversion, which with time reversal keeps every level twofold, so no band's spins are split.", "The remaining notes are on the crystal's structure and ground state.", "The gap of a halide in r²SCAN is typically 25 to 35% too narrow, by our tests."], "structure": {"cell": {"a": 7.255, "c": 16.894}, "sites": [["Ba", "6c", 0, 0, 0.3879], ["Ca", "3a", 0, 0, 0], ["Zn", "9d", 0.5, 0, 0.5], ["F", "18h", 0.1376, 0.8624, 0.1401], ["F", "18h", 0.1484, 0.8516, 0.7132]], "relaxed_in": "r²SCAN", "starting_structure": "a calculated one from the Alexandria database"}, "values": {"r²SCAN_gap_without_the_coupling_eV": 5.1, "r²SCAN_gap_with_the_coupling_eV": 5.1, "valence_top_at": "Γ", "conduction_bottom_at": "Γ", "valence_spin_splitting_meV": 0, "valence_spin_splitting_coefficient_α_eV_Å": 0, "conduction_spin_splitting_meV": 0, "conduction_spin_splitting_coefficient_α_eV_Å": 0}, "ground_state": {"method": "r²SCAN", "program": "dft", "energy_above_hull_meV_per_atom": 100, "magnetic_order": "none"}, "notes_on_the_results": {"notes": ["Without the coupling, neither edge is a threefold level that lies clear of the other bands, so no split-off energy is given."]}, "run_times": {"this_property": ["r²SCAN+SOC single point with band energies (18 atoms, 50 k-points, with a search for the band edges over many further k-points): 15 s on 16 vCPUs (AMD EPYC)."]}}